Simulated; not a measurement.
{"formula": "Hf2MnGa3", "space_group": "P6_3/mmc", "property": "Bader charges", "method": {"name": "r²SCAN, with Bader's analysis of the density", "program": "our DFT code", "known_error": "In our tests on over 100 crystals, our DFT code's and VASP's mean charges of an element differed by 0.01 e in the median, and by about 0.3 e at most, in perchlorates, where our DFT code's match a calculation with all the electrons."}, "notes": ["A Bader charge is not an oxidation state: in a salt it's usually smaller, and in an alloy it also counts how the atoms share the space.", "Our own script averages the atoms' charges, and gives any maximum of the density on a bond between two like atoms of a non-metal or metalloid to those atoms.", "Electrons between the atoms, as in an electride, count as an atom's unless the density has a maximum there.", "The values leave out spin–orbit coupling.", "The remaining notes are on the crystal's structure and ground state.", "r²SCAN can give a metal moments that are too large, or that the real one lacks, and can choose the wrong order."], "caution": "The crystal's structure or ground state is in some doubt; see the notes after the results.", "structure": {"cell": {"a": 5.227, "c": 8.356}, "sites": [["Hf", "4f", "1/3", "2/3", 0.0595], ["Mn", "2a", 0, 0, 0], ["Ga", "6h", 0.8302, 0.6604, 0.25]], "relaxed_in": "r²SCAN", "starting_structure": "a calculated one from the Alexandria database"}, "values": {"mean_charges_e": {"Hf": 1.09, "Mn": -0.12, "Ga": -0.69}, "mean_basin_volumes_Å3": {"Hf": 16.5, "Mn": 14.5, "Ga": 17.1}}, "ground_state": {"method": "r²SCAN", "program": "our DFT code", "energy_above_hull_meV_per_atom": 20, "magnetic_order": "antiferromagnetic"}, "notes_on_the_results": {"notes": ["The remaining notes are on the crystal's structure and ground state.", "A non-collinear magnetic order, of which none was calculated, is likely to be lower.", "In its magnetic order, a distortion shifts atoms by up to 0.02 Å, which is averaged out in the structure that is given."]}, "run_times": {"this_property": ["Our DFT code, r²SCAN single point with Bader charges (24 atoms, 224 k-points, spin-polarised): 84 s on 16 vCPUs (AMD EPYC)."]}}